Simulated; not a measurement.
{"formula": "K4IrO4", "space_group": "C2/m", "property": "electronic permittivity and Born charges", "method": {"name": "HSE06 perturbation theory, with the ions held, on the structure from r²SCAN, in its magnetic order and averaged over that order's domains", "program": "dft", "known_error": "In our tests of HSE06 on 15 magnetic insulators, beside four in which it gave no value or didn't finish, the electronic permittivity was typically 6% from the measured one, and no crystal's mean error was much over 10%, except in two compounds of Eu, whose values were 20 and 51% too high, but no tested crystal had a moment on a 4d or 5d metal."}, "notes": ["The indices and the reflectance, at normal incidence, hold well below the gap and above the vibrations, and the polarisability is by Clausius and Mossotti's relation. A single permittivity is a mean over directions, and the single index and the reflectance follow from the mean electronic permittivity. The principal indices are listed lowest first, and the birefringence is their spread.", "Tensors have x along a and y in the plane of a and b, and a Born tensor is that of the atom at its site's listed position, with a row for each direction of the field. An element's sites are numbered in the structure's order.", "The structure's stability wasn't tested in HSE06.", "The values leave out spin–orbit coupling.", "The remaining notes are on the crystal's structure and ground state.", "With spin–orbit coupling a gap in r²SCAN is usually too narrow, so it needn't be nearer the real one than the gap without.", "The magnetic orders were compared without spin–orbit coupling, which is strong on Ir, and can change which is lowest.", "r²SCAN can choose the wrong magnetic order, or give one to a crystal that really has none."], "caution": "Some of these results are doubtful; see the notes after them.", "values": {"electronic_permittivity": 3.1, "refractive_index": 1.76, "principal_refractive_indices": [1.584, 1.836, 1.848], "birefringence": 0.264, "reflectance_below_the_gap": 0.076, "electronic_polarisability_Å3_per_formula_unit": 16.7, "electronic_permittivity_tensor": [[2.75, 0, 0.39], [0, 3.41, 0], [0.39, 0, 3.13]], "born_charges_e": [{"site": "K1", "mean": 1.26, "tensor": [[1.05, 0, 0.2], [0, 1.1, 0], [0.2, 0, 1.64]]}, {"site": "K2", "mean": 1.15, "tensor": [[1.31, 0, -0.14], [0, 1.39, 0], [-0.05, 0, 0.75]]}, {"site": "Ir", "mean": 2.59, "tensor": [[0.48, 0, 2.24], [0, 4.43, 0], [2.13, 0, 2.87]]}, {"site": "O", "mean": -1.85, "tensor": [[-1.3, -0.54, -0.59], [-0.61, -2.35, -0.89], [-0.6, -0.82, -1.91]]}]}, "structure": {"cell": {"a": 9.13, "b": 6.313, "c": 6.134, "beta": 105.58}, "sites": [["K", "4i", 0.192, 0, 0.586], ["K", "4i", 0.3783, 0, 0.1382], ["Ir", "2a", 0, 0, 0], ["O", "8j", 0.1102, 0.2137, 0.1993]], "relaxed_in": "r²SCAN", "starting_structure": "a calculated one from the Materials Project"}, "ground_state": {"method": "r²SCAN", "program": "dft", "energy_above_hull_meV_per_atom": 0, "magnetic_order": "antiferromagnetic"}, "notes_on_the_results": {"notes": ["Where the gap without exact exchange is narrow or closed, as it is here, HSE06's electronic permittivity can be far off.", "The remaining notes are on the crystal's structure and ground state.", "Without a U, the gap in r²SCAN of a compound with moments on an open d shell can be several times too narrow."]}, "run_times": {"this_property": ["HSE06 single point (18 atoms, 32 k-points, spin-polarised): 41 s on 16 vCPUs (AMD EPYC).", "HSE06 DFPT permittivity and Born charges with their ground state (18 atoms, 32 k-points, further k-points of its own for the field's response, spin-polarised): 6.8 min on 32 vCPUs (AMD EPYC).", "Together these used 3.8 vCPU-hours."]}}